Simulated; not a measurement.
{"formula": "Sc2V3O8", "space_group": "P-1", "property": "electronic permittivity and Born charges", "method": {"name": "HSE06 perturbation theory, with the ions held, on the structure from r²SCAN+U (U = 1 eV on V), in its magnetic order", "program": "dft", "known_error": "In our tests of HSE06 on 15 magnetic insulators, beside four in which it gave no value or didn't finish, the electronic permittivity was typically 6% from the measured one, and no crystal's mean error was much over 10%, except in two compounds of Eu, whose values were 20 and 51% too high."}, "notes": ["The indices and the reflectance, at normal incidence, hold well below the gap and above the vibrations, and the polarisability is by Clausius and Mossotti's relation. A single permittivity is a mean over directions, and the single index and the reflectance follow from the mean electronic permittivity. The principal indices are listed lowest first, and the birefringence is their spread.", "Tensors have x along a and y in the plane of a and b, and a Born tensor is that of the atom at its site's listed position, with a row for each direction of the field. An element's sites are numbered in the structure's order.", "The structure's stability wasn't tested in HSE06.", "The remaining notes are on the crystal's structure and ground state.", "In our tests on oxides, the gap in r²SCAN with a U missed measured ones by 0.5 eV on average, and was about as often too wide as too narrow.", "r²SCAN+U can choose the wrong magnetic order, or give one to a crystal that really has none.", "With a U, an order of the d orbitals can distort a crystal far more than it really does."], "caution": "Some of these results are doubtful; see the notes after them.", "structure": {"cell": {"a": 4.981, "b": 5.753, "c": 6.01, "alpha": 118.35, "beta": 107.87, "gamma": 90.23}, "sites": [["Sc", "2i", 0.1648, 0.7305, 0.4632], ["V", "1a", 0, 0, 0], ["V", "2i", 0.4979, 0.7361, 0.0088], ["O", "2i", 0.0917, 0.1135, 0.7626], ["O", "2i", 0.0919, 0.6477, 0.7621], ["O", "2i", 0.4139, 0.6191, 0.2195], ["O", "2i", 0.4313, 0.1157, 0.2154]], "relaxed_in": "r²SCAN+U (U = 1 eV on V)", "starting_structure": "a calculated one from the Alexandria database"}, "values": {"electronic_permittivity": 6.78, "refractive_index": 2.6, "principal_refractive_indices": [2.128, 2.188, 3.318], "birefringence": 1.19, "reflectance_below_the_gap": 0.198, "electronic_polarisability_Å3_per_formula_unit": 22.3, "electronic_permittivity_tensor": [[4.77, -0.29, -0.1], [-0.29, 11.0, 0.49], [-0.1, 0.49, 4.6]], "born_charges_e": [{"site": "Sc", "mean": 3.91, "tensor": [[3.55, 0.07, -0.05], [-0.4, 3.06, 0.49], [-0.16, -0.05, 5.11]]}, {"site": "V1", "mean": 3.69, "tensor": [[3.71, -0.13, -0.9], [-0.38, 4.54, -0.17], [-0.87, 0.11, 2.83]]}, {"site": "V2", "mean": 2.74, "tensor": [[3.97, 0.84, 0.24], [-0.12, 1.16, 0.47], [0.39, -0.91, 3.08]]}, {"site": "O1", "mean": -2.52, "tensor": [[-2.26, -0.07, -0.07], [-1.29, -2.69, -0.42], [-0.39, 0.44, -2.6]]}, {"site": "O2", "mean": -2.41, "tensor": [[-2.4, -0.11, -0.4], [1.24, -2.35, 0.75], [-0.17, -0.36, -2.5]]}, {"site": "O3", "mean": 0.09, "tensor": [[-2.33, -0.93, 1.17], [0.99, 4.92, -1.23], [1.28, 1.13, -2.31]]}, {"site": "O4", "mean": -3.65, "tensor": [[-2.39, 0.25, -0.44], [-0.23, -6.37, 0.03], [-0.51, -0.3, -2.2]]}]}, "ground_state": {"method": "r²SCAN+U", "program": "dft", "energy_above_hull_meV_per_atom": 9, "magnetic_order": "antiferromagnetic", "kind_of_order_is_decided_in_this_method": false}, "notes_on_the_results": {"notes": ["For one entry of the Born tensor of the site O3, PBEsol+U, on its own structure, gives 1.42 e and HSE06 gives 4.92 e. So large a difference is rare in our runs, and either calculation's Born charges may be far off, as may any figure that rests on them.", "Where the gap without exact exchange is narrow or closed, as it is here, HSE06's electronic permittivity can be far off.", "The remaining notes are on the crystal's structure and ground state.", "The crystal's relaxation began in space group C2/m with 13 atoms in the primitive cell, and didn't keep that symmetry.", "The magnetic order is undecided, since an order in a larger cell might lie lower by a rougher run, and the search that included it couldn't be completed.", "Against the structure on which the magnetic orders were first compared, the lowest one's relaxation shifts atoms by up to 0.06 Å."]}, "run_times": {"this_property": ["HSE06 single point (26 atoms, 36 k-points, spin-polarised): 9.1 min on 16 vCPUs (AMD EPYC).", "HSE06 DFPT permittivity and Born charges with their ground state (26 atoms, 36 k-points, spin-polarised): 2.0 h on 16 vCPUs (AMD EPYC).", "Together these used 34 vCPU-hours."]}}